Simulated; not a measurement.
{"formula": "InSe", "space_group": "I4/mmm", "property": "optical response and colour of a metal", "method": {"name": "r²SCAN", "program": "dft", "known_error": "In our tests on 21 metals, its reflectance near 633 nm missed the measured one by 4 percentage points in the median, but by 19 to 28 in copper, TiN and AuAl₂, and in an earlier test by 38 in VN."}, "notes": ["The spectrum is that of independent particles, without local fields or spin–orbit coupling. The free electrons' damping isn't calculated, but taken as 0.1 eV. The transitions between bands are smeared by 0.1 eV, and their lifetimes, which would smooth peaks and dips, are left out.", "A reflectance is a flat surface's at normal incidence, and the colour is that of its mirror reflection in daylight. They and ε are means over polarisations. The film is free-standing and has that mean ε, and the sunlight is AM1.5G. The sphere is far smaller than the wavelength, and a value for a range is a mean over photon energy. The dip is the lowest clear local minimum from 390 to 750 nm, and its place is only rough."], "caution": "Some of these results are doubtful; see the notes after them.", "values": {"unscreened_plasma_energy_of_free_electrons_eV": null, "polarisation_of_plasmon_and_onset": "none, as they are those of the mean ε", "lowest_plasmon_eV": null, "interband_onset_eV": 1.17, "reflectance_percent": {"450 nm": 46, "550 nm": 50, "633 nm": 46, "650 nm": 46}, "permittivity_at_633_nm": {"ε1": 24, "ε2": 12}, "dip_in_reflectance": {"wavelength_nm": 470, "reflectance_percent": 46}, "interband_ε2": {"0.5 eV": 0.0, "0.75 eV": 0.0, "1 eV": 0.02, "1.25 eV": 1.8, "1.5 eV": 2.9, "2 eV": 13, "3 eV": 20, "5 eV": 7.5}, "colour_CIELAB": {"L*": 75, "a*": -3, "b*": 2, "C*": 4}, "sunlight_absorbed_by_an_opaque_piece_percent": 57, "daylight_through_a_10_nm_film_percent": 21, "width_of_hyperbolic_range_eV": 0.0, "absorption_of_a_small_sphere_in_water_um2_per_um3": {"400 to 700 nm": 6.3, "700 to 1350 nm": 0.52}, "mean_interband_ε2_from_800_to_2500_nm": 0.89}, "structure": {"cell": {"a": 4.173, "c": 11.504}, "sites": [["In", "4e", 0, 0, 0.1228], ["Se", "4e", 0, 0, 0.3528]], "relaxed_in": "r²SCAN", "starting_structure": "a calculated one from the Materials Cloud three-dimensional crystals database, as copied in the data set Massive Atomic Diversity"}, "ground_state": {"method": "r²SCAN", "program": "dft", "energy_above_hull_meV_per_atom": 76, "magnetic_order": "none"}, "notes_on_the_results": {"notes": ["In this method it is a semimetal, whose few free carriers depend on how the Fermi level is smeared. Their plasma energy comes out about 0.6 eV (0.5 across c and 0.8 along c), which is too rough to count as a value, and the plasmon gets none either.", "Up to 8 eV, the mean ε₂ of the transitions between bands has local peaks of 21 at 2.3 eV and 27 at 3.2 eV. It first reaches 1 at 1.17 eV.", "At 633 nm, depending on the polarisation, it reflects 43% across c and 53% along c, a contrast of 10 points.", "The absorption of a small sphere of it in water has no strong, clear peak between 0.5 and 5 eV, but rises to 71 μm² per μm³ by 5 eV. The sphere's plasmon needs ε₁ near −3.5 and a small ε₂.", "From 3.21 eV to 3.49 eV, ε₁ is negative for one polarisation and positive for another. But to count as hyperbolic it has to be larger in size than ε₂ in both, and no such range is 0.05 eV wide. Within that stretch it comes nearest at 3.31 eV, where ε is 6.0 + 29i across c and −4.1 + 20i along c.", "The remaining notes are on the crystal's structure and ground state.", "The crystal lies 76 meV per atom above another structure of this formula, one from the Materials Project in space group P6_3/mmc.", "The ground state's bands, in r²SCAN, touch or overlap only slightly, and that functional can close a real gap."]}, "run_times": {"this_property": ["r²SCAN single point with independent-particle optics (4 atoms, 576 k-points, 29 empty bands): 4.1 min on 4 vCPUs (AMD EPYC)."]}}